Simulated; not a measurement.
{"formula": "BaRhSn", "space_group": "P4/nmm", "property": "optical response and colour of a metal", "method": {"name": "r²SCAN", "program": "dft", "known_error": "In our tests on 21 metals, its reflectance near 633 nm missed the measured one by 4 percentage points in the median, but by 19 to 28 in copper, TiN and AuAl₂, and in an earlier test by 38 in VN."}, "notes": ["The spectrum is that of independent particles, without local fields or spin–orbit coupling. The free electrons' damping isn't calculated, but taken as 0.1 eV. The transitions between bands are smeared by 0.1 eV, and their lifetimes, which would smooth peaks and dips, are left out.", "A reflectance is a flat surface's at normal incidence, and the colour is that of its mirror reflection in daylight. They and ε are means over polarisations. The film is free-standing and has that mean ε, and the sunlight is AM1.5G. The sphere is far smaller than the wavelength, and a value for a range is a mean over photon energy. The dip is the lowest clear local minimum from 390 to 750 nm, and its place is only rough.", "The lowest plasmon is taken as the first energy at which ε₁ rises through zero with an ε₂ under 2, or under 5 if that zero is sharp. The strongest peak of energy loss can lie far higher. Over 8 eV ε₁ often grazes zero, so the plasmon can be many eV wide, and another zero could have counted. Its energy hasn't been tested against measurement."], "structure": {"origin_choice": 2, "cell": {"a": 4.594, "c": 8.283}, "sites": [["Ba", "2c", 0.25, 0.25, 0.3116], ["Rh", "2a", 0.75, 0.25, 0], ["Sn", "2c", 0.25, 0.25, 0.8358]], "relaxed_in": "r²SCAN", "starting_structure": "a calculated one from the Alexandria database"}, "values": {"unscreened_plasma_energy_of_free_electrons_eV": 3.17, "least_unscreened_plasma_energy_over_polarisations_eV": 2.7, "polarisation_of_plasmon_and_onset": "across c", "lowest_plasmon_eV": 10.74, "interband_onset_eV": null, "reflectance_percent": {"450 nm": 44, "550 nm": 39, "633 nm": 52, "650 nm": 55}, "permittivity_at_633_nm": {"ε1": -3.5, "ε2": 12}, "dip_in_reflectance": {"wavelength_nm": 550, "reflectance_percent": 38}, "interband_ε2": {"0.5 eV": 9.9, "0.75 eV": 9.0, "1 eV": 12, "1.25 eV": 23, "1.5 eV": 24, "2 eV": 10, "3 eV": 7.9, "5 eV": 4.7}, "plasmonic_quality_−ε1/ε2_at_633_nm": 0.31, "colour_CIELAB": {"L*": 71, "a*": 6, "b*": -3, "C*": 7}, "sunlight_absorbed_by_an_opaque_piece_percent": 51, "daylight_through_a_10_nm_film_percent": 38, "width_of_hyperbolic_range_eV": 0.0, "absorption_of_a_small_sphere_in_water_um2_per_um3": {"400 to 700 nm": 22, "700 to 1350 nm": 5.1}, "mean_interband_ε2_from_800_to_2500_nm": 16}, "ground_state": {"method": "r²SCAN", "program": "dft", "energy_above_hull_meV_per_atom": 32, "magnetic_order": "none"}, "notes_on_the_results": {"notes": ["The free electrons' plasma energy is 3.17 eV (3.4 across c and 2.7 along c). The plasmon is given for light polarised across c, where the crystal conducts best. That polarisation's ε₁ first rises through zero at 0.74 eV, but with an ε₂ of 13 that is too damped to count as a plasmon. The lowest zero that is sharp, or has little loss, is the plasmon at 10.74 eV.", "Up to 8 eV, the mean ε₂ of the transitions between bands has local peaks of 24 at 1.4 eV and 14 at 2.4 eV. For light polarised across c, the ε₂ of the transitions between bands is already over 1 at 0.3 eV, the lowest energy that is looked at, so no onset is given. A clear window, in which it stays under 1 just above the plasmon, is looked for only where the plasmon lies under 5 eV.", "At 633 nm, depending on the polarisation, it reflects 53% across c and 49% along c, a contrast of 5 points by the unrounded values.", "Between 0.5 and 5 eV, a small sphere of it in water absorbs with its most prominent peak at 2.04 eV, where its cross-section for each volume is 22 μm² per μm³ and ε is −0.82 + 7.3i for the polarisation that absorbs most. By 5 eV that cross-section has risen further, to 64. The sphere's plasmon needs ε₁ near −3.5 and a small ε₂.", "From 4.61 eV to 6.48 eV, ε₁ is negative for one polarisation and positive for another, and that is the widest of several such stretches. But to count as hyperbolic it has to be larger in size than ε₂ in both, and no such range is 0.05 eV wide. Within that stretch it comes nearest at 4.89 eV, where ε is 1.7 + 4.0i across c and −2.6 + 6.0i along c.", "The remaining notes are on the crystal's structure and ground state.", "The crystal lies 32 meV per atom above another structure of this formula, one from OQMD in space group P2_1/c."]}, "run_times": {"this_property": ["r²SCAN single point with independent-particle optics (6 atoms, 384 k-points, 192-point k-mesh for the optics, 110 bands, k·p interpolation between the k-points): 73 s on 4 vCPUs (Intel Xeon)."]}}